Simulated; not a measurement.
{"formula": "Ca4Cu3Sb8", "space_group": "P-4m2", "property": "plasma frequency and Fermi velocity", "method": {"name": "r²SCAN+rVV10", "program": "The DFT code and BoltzTraP2 26.3.1", "known_error": "In our tests on 28 metals, its plasma frequencies missed the measured ones by 13% in the median and were mostly too high, most of all in the magnets Fe and FeSn, at 1.7 and 2.6 times the measured."}, "notes": ["BoltzTraP2 interpolated the bands from 13580 irreducible k-points. The sums over the Fermi surface are at 300 K, without spin–orbit coupling. The plasma frequency is Drude's, unscreened. All electrons are taken to have one mean free path λ, which isn't calculated. Correlations that make electrons heavier are left out."], "values": {"plasma_frequency_eV": 4.25, "rms_fermi_velocity_1e5_m_per_s": 5.91, "resistivity_times_mean_free_path_1e-16_ohm_m2": 17.9, "lowest_plasma_frequency_eV": 1.77, "highest_plasma_frequency_eV": 5.05, "resistivity_times_mean_free_path_along_best_axis_1e-16_ohm_m2": 12.9, "resistivity_times_mean_free_path_along_worst_axis_1e-16_ohm_m2": 74.5}, "structure": {"cell": {"a": 4.333, "c": 19.914}, "sites": [["Ca", "2g", 0, 0.5, 0.1232], ["Ca", "2g", 0, 0.5, 0.6178], ["Cu", "1a", 0, 0, 0], ["Cu", "1b", 0.5, 0.5, 0], ["Cu", "1c", 0.5, 0.5, 0.5], ["Sb", "2e", 0, 0, 0.2514], ["Sb", "2f", 0.5, 0.5, 0.2539], ["Sb", "2g", 0, 0.5, 0.4367], ["Sb", "2g", 0, 0.5, 0.927]], "relaxed_in": "r²SCAN+rVV10", "starting_structure": "a calculated one from the Alexandria database"}, "ground_state": {"method": "r²SCAN+rVV10", "program": "dft", "energy_above_hull_meV_per_atom": 60, "magnetic_order": "none"}, "notes_on_the_results": {"notes": ["The plasma frequency is 5.05 eV in the ab plane and 1.77 along c, with a root mean square of 4.25. On their own k-mesh, these sums have 0.49 states per eV and atom at the Fermi level.", "The resistivity times λ is 12.9 × 10⁻¹⁶ Ω m² in the ab plane and 74.5 along c, with a harmonic mean of 17.9."]}, "run_times": {"this_property": ["r²SCAN+rVV10 single point with band energies, 34 runs (15 atoms, 128 k-points): from 21 s (bands at 40 k-points) to 3.9 min (bands at 1,044 k-points) on 16 vCPUs, summing to 74 min.", "BoltzTraP2, band interpolation and Boltzmann transport, 6 runs (15 atoms, 10 bands): from 4 s (40 irreducible k-points) to 43 s (2,420 irreducible k-points) on 4 vCPUs (Intel Xeon), summing to 72 s.", "BoltzTraP2, band interpolation and Boltzmann transport, 2 runs (15 atoms, 10 bands): 4.2 min (6,510 irreducible k-points) and 18 min (13,580 irreducible k-points) on 32 vCPUs (AMD EPYC).", "Together these used 32 vCPU-hours."]}}